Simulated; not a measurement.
{"formula": "Rb2IrBr2Cl4", "space_group": "I4/mmm", "property": "orbital make-up of the electronic states", "method": {"name": "r²SCAN+rVV10, with Löwdin's projections of the states", "program": "our DFT code", "known_error": "In our tests on 61 crystals, our DFT code and VASP agreed within 0.05 eV on a centre and 1 point on a share nine times in ten, but another choice of orbitals often changes a share by 10 to 60% of itself, and typically moves a centre by 0.1 eV, or by 0.3 for an early metal's d and 0.7 for a metal's p."}, "notes": ["Our DFT code projects the states on free atoms' orbitals, made orthogonal by Löwdin's method, and our own script averages over energy, so counts and shares are approximate.", "A shell's centre is the mean energy of the middle 80% of its filled states, over all its element's atoms, and its marks are the means around their 10% and 90% points. Its count includes its share of the bonds, so a formally empty shell has one too.", "Energies are from the Fermi level, and states are counted down to −12 eV, or −17 for Rb 4p, Br 4p and Cl 3p. A shell may have gaps between its marks, so its centre is a mean and needn't be a level. Weight in a distant band can pull a mark far out, and the centre too.", "Densities of states are of both spins, and are converged to about 5%, except beside narrow peaks and in dips. Those at the Fermi level are averaged over about 0.1 eV, so beside a steep edge they take in its tail.", "The empty d shell of Rb isn't projected on, though those of Ca, Sr and Ba are. So the other atoms' figures take in part of that weight, and can read up to about a fifth higher than they would beside one of those three.", "The rest of the states lies in shells that aren't named, such as most elements' outer s, or in no orbital, as between the atoms. Most metals' empty p shells aren't projected on, so their neighbours' counts and shares take in part of that weight.", "These states are calculated without spin–orbit coupling, which would split Br 4p, Ir 5d and Rb 4p.", "The remaining notes are on the crystal's structure and ground state.", "Without a U, r²SCAN+rVV10 can turn an insulating oxide or halide with moments into a metal.", "The magnetic orders were compared without spin–orbit coupling, which is strong on Ir, and can change which is lowest.", "r²SCAN+rVV10 can give a metal moments that are too large, or that the real one lacks, and can choose the wrong order."], "caution": "The crystal's structure or ground state is in some doubt; see the notes after the results.", "values": {"filled_shells": {"Rb 4p": {"electrons_per_atom": 6.0, "centre_eV": -9.47, "lower_mark_eV": -9.5, "upper_mark_eV": -9.4}, "Ir 5d": {"electrons_per_atom": 7.2, "centre_eV": -2.92, "lower_mark_eV": -4.9, "upper_mark_eV": -0.2}, "Br 4p": {"electrons_per_atom": 5.3, "centre_eV": -2.13, "lower_mark_eV": -4.5, "upper_mark_eV": -0.7}, "Cl 3p": {"electrons_per_atom": 5.5, "centre_eV": -2.56, "lower_mark_eV": -4.7, "upper_mark_eV": -0.9}}, "states_at_the_fermi_level_per_eV_per_atom": 0.57, "mean_states_per_eV_per_atom_in_ranges_from_the_fermi_level": {"−1.5 to 0 eV": 0.95, "−0.3 to 0 eV": 0.78, "0 to 0.3 eV": 0.35, "0 to 1.5 eV": 0.075}, "shares_at_the_fermi_level_percent": {"Ir 5d": 56, "Cl 3p": 25, "Br 4p": 18, "the rest": 2}, "states_at_the_fermi_level_per_eV_per_atom_of_its_element": {"Ir 5d": 2.87, "Br 4p": 0.46, "Cl 3p": 0.32}}, "structure": {"cell": {"a": 7.179, "c": 9.563}, "sites": [["Rb", "4d", 0, 0.5, 0.25], ["Ir", "2a", 0, 0, 0], ["Br", "4e", 0, 0, 0.2571], ["Cl", "8h", 0.2304, 0.2304, 0]], "relaxed_in": "r²SCAN+rVV10", "starting_structure": "a calculated one, made by putting other elements into a structure from the Materials Project or the Crystallography Open Database and relaxing it with the learned potential PET-OMat"}, "ground_state": {"method": "r²SCAN+rVV10", "program": "our DFT code", "energy_above_hull_meV_per_atom": 3, "magnetic_order": "ferromagnetic"}, "notes_on_the_results": {"notes": ["Within 1.5 eV of the Fermi level the density of states, per eV and atom and averaged over about 0.1 eV, is highest (1.64) at −1.25 eV. It stays above half of that from −2.33 to −1.02 eV, which reaches beyond those 1.5 eV. Within 1.5 eV of the Fermi level it is lowest (0.000) at +1.10 eV.", "The remaining notes are on the crystal's structure and ground state.", "The crystal's relaxation began in space group Fmmm with 9 atoms in the primitive cell, and ended within 0.03 Å of the higher symmetry of space group I4/mmm.", "Spin–orbit coupling takes the ground state's density of states at the Fermi level from 0.57 to 0.31 per eV per atom. So large a change may come from a sharp peak, and is then unreliable.", "Spin–orbit coupling takes the ground state's largest spin moment from 0.51 to 0.31 μB."]}, "run_times": {"this_property": ["Our DFT code, r²SCAN+rVV10 single point with density of states (9 atoms, 7×7×7 k-mesh, 13×13×13 k-mesh for the density of states, spin-polarised): 43 s on 16 vCPUs (AMD EPYC)."]}}